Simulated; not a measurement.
{"material": "amorphous Hf₀.₉Si₀.₁O₂ on 4H-SiC", "family": "amorphous insulators on GaN and silicon carbide", "design": {"channel": "4H-SiC", "host": "Hf", "guest": "Si", "share": 0.1, "nitrogen": 0}, "what": "one periodic stack of amorphous Hf₀.₉Si₀.₁O₂ and 4H-SiC(0001), with two interfaces", "formula": "Hf28C120H24O74Si123", "method": "Quenched from the melt with the learned potential PET-MAD, and partly relaxed in r²SCAN with the channel's inner planes held. The barriers use this stack's line-up, HSE06 edges for the channel, and dielectric-dependent PBE0 edges for the vibrating glass. The channel is two mirrored halves, whose backs are capped with hydrogen and face each other across a gap.", "check_against_measurements": {"summary": "Barriers for holes were compared with 18 photoemission values from three groups, mostly of simple oxides on GaN. A change of insulator within one group's values was 0.63 eV off, against 1.03 eV for predicting no change, but among the metal oxides alone it was hardly better than predicting no change. Barriers for electrons failed the same check (1.6 eV off, no better than no change), and oxynitrides, the interface's own dipole and the other properties are unchecked.", "properties": {"barrier for holes": {"bar": "missed, with an error in a change of 0.63 eV, where 0.5 was allowed and predicting no change gives 1.03", "least_change_taken_as_resolved": "0.65 eV"}}, "failed": {"barrier for electrons": "an error in a change of 1.63 eV, against a bar of 0.50 and 1.60 for predicting no change"}}, "known_limit": "Against 12 measured cases on GaN and SiC, ten of this method's conduction edges were within about 0.8 eV, as often high as low. MgO's was about 3 eV too low, and that of an oxide of Al and Ti 1.5 eV too high. So a change in the barrier for electrons between insulators was no better than predicting none.", "caveats": ["By our own rule, a cell is partly crystallised if its cations' strongest Bragg peak is over half a perfect crystal's. Glassy ones have 0.15 to 0.4 of it, and some lie between.", "The hybrid's gaps of these glasses can miss those of real films by about 2 eV either way. Silica's is 9.9 eV against a measured 8.9 (Afanas'ev and Stesmans, 2000), and MgO's barriers on GaN are 2.3 eV for holes and 0.1 for electrons, against a measured 1.2 and 2.8 (Supardan and colleagues, 2019)."], "against_photoemission": "This very pair wasn't compared. In the check's HfO₂ on 4H-SiC, the insulator's conduction edge over the channel's valence edge is 0.23 eV above one group's measured value, and the barrier for holes is 0.57 eV above one group's measured value. This design may miss by another amount.", "quench_ps": 13.8, "partly_crystallised": false, "strongest_bragg_peak_of_the_cations": 0.283, "barriers_ev": {"electrons": 1.184, "holes": 2.156}, "r2scan_gap_at_one_k_point_ev": 2.961, "largest_force_left_ev_angstrom": 0.102, "structure_from_learned_potential": {"lattice_angstrom": [[9.228, 5.328, 0.0], [-9.228, 5.328, 0.0], [0.0, 0.0, 43.756]], "sites_fractional": [["Si", 0.996, 0.4997, 0.6273], ["Si", 0.1697, 0.8352, 0.6267], ["Si", 0.0059, 0.0034, 0.6269], ["Si", 0.1659, 0.3347, 0.6265], ["Si", 0.3348, 0.668, 0.6263], ["Si", 0.3346, 0.1701, 0.6248], ["Si", 0.5007, 0.5022, 0.625], ["Si", 0.6706, 0.837, 0.6274], ["Si", 0.5002, 0.0011, 0.6266], ["Si", 0.6641, 0.3382, 0.6258], ["Si", 0.837, 0.6722, 0.6272], ["Si", 0.8326, 0.1701, 0.6269], ["C", 0.1664, 0.6661, 0.6129], ["C", 0.3351, 0.0016, 0.6119], ["C", 0.1671, 0.1691, 0.6117], ["C", 0.3323, 0.5012, 0.6119], ["C", 0.5027, 0.8353, 0.6125], ["C", 0.4994, 0.3361, 0.6107], ["C", 0.6697, 0.6711, 0.6124], ["C", 0.8366, 0.003, 0.6133], ["C", 0.6656, 0.1691, 0.6124], ["C", 0.8329, 0.504, 0.6122], ["C", 0.0036, 0.8367, 0.6124], ["C", 0.9994, 0.335, 0.6125], ["Si", 0.1663, 0.6662, 0.5692], ["Si", 0.3337, 0.0, 0.5688], ["Si", 0.1664, 0.1669, 0.5687], ["Si", 0.3327, 0.5001, 0.5688], ["Si", 0.5006, 0.8337, 0.569], ["Si", 0.5001, 0.3337, 0.5682], ["Si", 0.6675, 0.6677, 0.569], ["Si", 0.8339, 0.0003, 0.5693], ["Si", 0.6664, 0.167, 0.569], ["Si", 0.8333, 0.501, 0.569], ["Si", 0.0006, 0.834, 0.569], ["Si", 0.9997, 0.3336, 0.5691], ["C", 0.1667, 0.5, 0.5545], ["C", 0.3333, 0.8333, 0.5545], ["C", 0.1667, 1.0, 0.5545], ["C", 0.3333, 0.3333, 0.5545], ["C", 0.5, 0.6667, 0.5545], ["C", 0.5, 0.1667, 0.5545], ["C", 0.6667, 0.5, 0.5545], ["C", 0.8333, 0.8333, 0.5545], ["C", 0.6667, 1.0, 0.5545], ["C", 0.8333, 0.3333, 0.5545], ["C", 0.0, 0.6667, 0.5545], ["C", 0.0, 0.1667, 0.5545], ["Si", 0.1667, 0.5, 0.5112], ["Si", 0.3333, 0.8333, 0.5112], ["Si", 0.1667, 1.0, 0.5112], ["Si", 0.3333, 0.3333, 0.5112], ["Si", 0.5, 0.6667, 0.5112], ["Si", 0.5, 0.1667, 0.5112], ["Si", 0.6667, 0.5, 0.5112], ["Si", 0.8333, 0.8333, 0.5112], ["Si", 0.6667, 1.0, 0.5112], ["Si", 0.8333, 0.3333, 0.5112], ["Si", 0.0, 0.6667, 0.5112], ["Si", 0.0, 0.1667, 0.5112], ["C", 0.1667, 0.6667, 0.4968], ["C", 0.3333, 0.0, 0.4968], ["C", 0.1667, 0.1667, 0.4968], ["C", 0.3333, 0.5, 0.4968], ["C", 0.5, 0.8333, 0.4968], ["C", 0.5, 0.3333, 0.4968], ["C", 0.6667, 0.6667, 0.4968], ["C", 0.8333, 0.0, 0.4968], ["C", 0.6667, 0.1667, 0.4968], ["C", 0.8333, 0.5, 0.4968], ["C", 0.0, 0.8333, 0.4968], ["C", 0.0, 0.3333, 0.4968], ["Si", 0.1667, 0.6667, 0.4537], ["Si", 0.3333, 0.0, 0.4537], ["Si", 0.1667, 0.1667, 0.4537], ["Si", 0.3333, 0.5, 0.4537], ["Si", 0.5, 0.8333, 0.4537], ["Si", 0.5, 0.3333, 0.4537], ["Si", 0.6667, 0.6667, 0.4537], ["Si", 0.8333, 0.0, 0.4537], ["Si", 0.6667, 0.1667, 0.4537], ["Si", 0.8333, 0.5, 0.4537], ["Si", 0.0, 0.8333, 0.4537], ["Si", 0.0, 0.3333, 0.4537], ["C", 1.0, 0.5, 0.4394], ["C", 0.1667, 0.8333, 0.4394], ["C", 0.0, 0.0, 0.4394], ["C", 0.1667, 0.3333, 0.4394], ["C", 0.3333, 0.6667, 0.4394], ["C", 0.3333, 0.1667, 0.4394], ["C", 0.5, 0.5, 0.4394], ["C", 0.6667, 0.8333, 0.4394], ["C", 0.5, 1.0, 0.4394], ["C", 0.6667, 0.3333, 0.4394], ["C", 0.8333, 0.6667, 0.4394], ["C", 0.8333, 0.1667, 0.4394], ["Si", 1.0, 0.5, 0.3961], ["Si", 0.1667, 0.8333, 0.3961], ["Si", 0.0, 0.0, 0.3961], ["Si", 0.1667, 0.3333, 0.3961], ["Si", 0.3333, 0.6667, 0.3961], ["Si", 0.3333, 0.1667, 0.3961], ["Si", 0.5, 0.5, 0.3961], ["Si", 0.6667, 0.8333, 0.3961], ["Si", 0.5, 1.0, 0.3961], ["Si", 0.6667, 0.3333, 0.3961], ["Si", 0.8333, 0.6667, 0.3961], ["Si", 0.8333, 0.1667, 0.3961], ["C", 0.1667, 0.6667, 0.3817], ["C", 0.3333, 0.0, 0.3817], ["C", 0.1667, 0.1667, 0.3817], ["C", 0.3333, 0.5, 0.3817], ["C", 0.5, 0.8333, 0.3817], ["C", 0.5, 0.3333, 0.3817], ["C", 0.6667, 0.6667, 0.3817], ["C", 0.8333, 0.0, 0.3817], ["C", 0.6667, 0.1667, 0.3817], ["C", 0.8333, 0.5, 0.3817], ["C", 0.0, 0.8333, 0.3817], ["C", 0.0, 0.3333, 0.3817], ["H", 0.1667, 0.6667, 0.3573], ["H", 0.3333, 0.0, 0.3573], ["H", 0.1667, 0.1667, 0.3573], ["H", 0.3333, 0.5, 0.3573], ["H", 0.5, 0.8333, 0.3573], ["H", 0.5, 0.3333, 0.3573], ["H", 0.6667, 0.6667, 0.3573], ["H", 0.8333, 0.0, 0.3573], ["H", 0.6667, 0.1667, 0.3573], ["H", 0.8333, 0.5, 0.3573], ["H", 0.0, 0.8333, 0.3573], ["H", 0.0, 0.3333, 0.3573], ["Si", 0.0026, 0.5047, 0.9984], ["Si", 0.1668, 0.8374, 0.9997], ["Si", 0.9999, 0.0032, 0.9996], ["Si", 0.1666, 0.338, 0.9992], ["Si", 0.332, 0.6696, 0.9987], ["Si", 0.3345, 0.1699, 0.9997], ["Si", 0.5022, 0.503, 0.0017], ["Si", 0.6663, 0.8327, 0.0006], ["Si", 0.5006, 0.0026, 0.9997], ["Si", 0.6663, 0.333, 0.999], ["Si", 0.8335, 0.6677, 0.0016], ["Si", 0.8338, 0.1679, 0.9997], ["C", 0.1673, 0.6705, 0.014], ["C", 0.3338, 0.0036, 0.0142], ["C", 0.1674, 0.1706, 0.0135], ["C", 0.3338, 0.5025, 0.0136], ["C", 0.4998, 0.8344, 0.0134], ["C", 0.5001, 0.3351, 0.0142], ["C", 0.6667, 0.6675, 0.0159], ["C", 0.8329, 0.0003, 0.0141], ["C", 0.6679, 0.1682, 0.0143], ["C", 0.8341, 0.5003, 0.0134], ["C", 0.9998, 0.8365, 0.0143], ["C", 0.0011, 0.3367, 0.0137], ["Si", 0.1668, 0.6673, 0.0571], ["Si", 0.3335, 0.0007, 0.0573], ["Si", 0.1668, 0.1675, 0.0572], ["Si", 0.3331, 0.5003, 0.0573], ["Si", 0.4998, 0.8335, 0.0571], ["Si", 0.5, 0.3333, 0.0576], ["Si", 0.6666, 0.6667, 0.0583], ["Si", 0.8332, 0.9998, 0.0574], ["Si", 0.6671, 0.167, 0.0573], ["Si", 0.8337, 0.4997, 0.0571], ["Si", 0.0002, 0.8341, 0.0575], ["Si", 0.0003, 0.3341, 0.0571], ["C", 0.1667, 0.5, 0.0718], ["C", 0.3333, 0.8333, 0.0718], ["C", 0.1667, 1.0, 0.0718], ["C", 0.3333, 0.3333, 0.0718], ["C", 0.5, 0.6667, 0.0718], ["C", 0.5, 0.1667, 0.0718], ["C", 0.6667, 0.5, 0.0718], ["C", 0.8333, 0.8333, 0.0718], ["C", 0.6667, 1.0, 0.0718], ["C", 0.8333, 0.3333, 0.0718], ["C", 0.0, 0.6667, 0.0718], ["C", 0.0, 0.1667, 0.0718], ["Si", 0.1667, 0.5, 0.1151], ["Si", 0.3333, 0.8333, 0.1151], ["Si", 0.1667, 1.0, 0.1151], ["Si", 0.3333, 0.3333, 0.1151], ["Si", 0.5, 0.6667, 0.1151], ["Si", 0.5, 0.1667, 0.1151], ["Si", 0.6667, 0.5, 0.1151], ["Si", 0.8333, 0.8333, 0.1151], ["Si", 0.6667, 1.0, 0.1151], ["Si", 0.8333, 0.3333, 0.1151], ["Si", 0.0, 0.6667, 0.1151], ["Si", 0.0, 0.1667, 0.1151], ["C", 0.1667, 0.6667, 0.1295], ["C", 0.3333, 0.0, 0.1295], ["C", 0.1667, 0.1667, 0.1295], ["C", 0.3333, 0.5, 0.1295], ["C", 0.5, 0.8333, 0.1295], ["C", 0.5, 0.3333, 0.1295], ["C", 0.6667, 0.6667, 0.1295], ["C", 0.8333, 0.0, 0.1295], ["C", 0.6667, 0.1667, 0.1295], ["C", 0.8333, 0.5, 0.1295], ["C", 0.0, 0.8333, 0.1295], ["C", 0.0, 0.3333, 0.1295], ["Si", 0.1667, 0.6667, 0.1726], ["Si", 0.3333, 0.0, 0.1726], ["Si", 0.1667, 0.1667, 0.1726], ["Si", 0.3333, 0.5, 0.1726], ["Si", 0.5, 0.8333, 0.1726], ["Si", 0.5, 0.3333, 0.1726], ["Si", 0.6667, 0.6667, 0.1726], ["Si", 0.8333, 0.0, 0.1726], ["Si", 0.6667, 0.1667, 0.1726], ["Si", 0.8333, 0.5, 0.1726], ["Si", 0.0, 0.8333, 0.1726], ["Si", 0.0, 0.3333, 0.1726], ["C", 1.0, 0.5, 0.1869], ["C", 0.1667, 0.8333, 0.1869], ["C", 0.0, 0.0, 0.1869], ["C", 0.1667, 0.3333, 0.1869], ["C", 0.3333, 0.6667, 0.1869], ["C", 0.3333, 0.1667, 0.1869], ["C", 0.5, 0.5, 0.1869], ["C", 0.6667, 0.8333, 0.1869], ["C", 0.5, 1.0, 0.1869], ["C", 0.6667, 0.3333, 0.1869], ["C", 0.8333, 0.6667, 0.1869], ["C", 0.8333, 0.1667, 0.1869], ["Si", 1.0, 0.5, 0.2302], ["Si", 0.1667, 0.8333, 0.2302], ["Si", 0.0, 0.0, 0.2302], ["Si", 0.1667, 0.3333, 0.2302], ["Si", 0.3333, 0.6667, 0.2302], ["Si", 0.3333, 0.1667, 0.2302], ["Si", 0.5, 0.5, 0.2302], ["Si", 0.6667, 0.8333, 0.2302], ["Si", 0.5, 1.0, 0.2302], ["Si", 0.6667, 0.3333, 0.2302], ["Si", 0.8333, 0.6667, 0.2302], ["Si", 0.8333, 0.1667, 0.2302], ["C", 0.1667, 0.6667, 0.2446], ["C", 0.3333, 0.0, 0.2446], ["C", 0.1667, 0.1667, 0.2446], ["C", 0.3333, 0.5, 0.2446], ["C", 0.5, 0.8333, 0.2446], ["C", 0.5, 0.3333, 0.2446], ["C", 0.6667, 0.6667, 0.2446], ["C", 0.8333, 0.0, 0.2446], ["C", 0.6667, 0.1667, 0.2446], ["C", 0.8333, 0.5, 0.2446], ["C", 0.0, 0.8333, 0.2446], ["C", 0.0, 0.3333, 0.2446], ["H", 0.1667, 0.6667, 0.269], ["H", 0.3333, 0.0, 0.269], ["H", 0.1667, 0.1667, 0.269], ["H", 0.3333, 0.5, 0.269], ["H", 0.5, 0.8333, 0.269], ["H", 0.5, 0.3333, 0.269], ["H", 0.6667, 0.6667, 0.269], ["H", 0.8333, 0.0, 0.269], ["H", 0.6667, 0.1667, 0.269], ["H", 0.8333, 0.5, 0.269], ["H", 0.0, 0.8333, 0.269], ["H", 0.0, 0.3333, 0.269], ["Hf", 0.2182, 0.868, 0.8731], ["O", 0.8507, 0.6947, 0.6647], ["O", 0.0498, 0.8485, 0.8974], ["O", 0.0188, 0.005, 0.6655], ["O", 0.3894, 0.8828, 0.8463], ["Hf", 0.8207, 0.3946, 0.696], ["O", 0.2711, 0.0487, 0.8432], ["O", 0.0173, 0.5138, 0.9613], ["O", 0.0857, 0.2542, 0.8252], ["Hf", 0.492, 0.6412, 0.6923], ["O", 0.9992, 0.349, 0.9075], ["O", 0.2113, 0.8329, 0.7733], ["O", 0.6545, 0.771, 0.805], ["O", 0.3535, 0.615, 0.8306], ["Hf", 0.8901, 0.1657, 0.7524], ["O", 0.6777, 0.1754, 0.9076], ["O", 0.1047, 0.265, 0.7416], ["O", 0.5608, 0.6005, 0.8609], ["O", 0.0273, 0.8487, 0.7299], ["O", 0.3305, 0.0143, 0.9087], ["O", 0.1198, 0.5573, 0.7795], ["O", 0.6147, 0.5522, 0.7691], ["O", 0.6536, 0.3455, 0.6628], ["Hf", 0.888, 0.8387, 0.6974], ["O", 0.3755, 0.142, 0.7876], ["O", 0.3302, 0.5099, 0.9079], ["O", 0.4108, 0.3477, 0.8379], ["O", 0.973, 0.4873, 0.6642], ["Si", 0.6656, 0.5374, 0.7362], ["Hf", 0.29, 0.7398, 0.8067], ["Hf", 0.5942, 0.8655, 0.7692], ["Hf", 0.9731, 0.1634, 0.9304], ["O", 0.4976, 0.0087, 0.9629], ["Hf", 0.8791, 0.8465, 0.7992], ["O", 0.2386, 0.6952, 0.8953], ["Hf", 0.1468, 0.9792, 0.9319], ["O", 0.5195, 0.5183, 0.9623], ["O", 0.6881, 0.667, 0.9138], ["Hf", 0.2293, 0.015, 0.7548], ["O", 0.3608, 0.9972, 0.7202], ["Hf", 0.1691, 0.5471, 0.9303], ["O", 0.497, 0.9903, 0.6649], ["Hf", 0.4595, 0.0803, 0.8245], ["O", 0.1707, 0.1805, 0.9148], ["O", 0.9177, 0.6854, 0.7896], ["Hf", 0.7628, 0.8167, 0.881], ["O", 0.3486, 0.6772, 0.6644], ["Hf", 0.5225, 0.1581, 0.9331], ["O", 0.8222, 0.9565, 0.7699], ["Hf", 0.585, 0.4163, 0.8661], ["Hf", 0.4132, 0.675, 0.8739], ["O", 0.8058, 0.4938, 0.8758], ["O", 0.8928, 0.0376, 0.7102], ["O", 0.1716, 0.3466, 0.9603], ["O", 0.0875, 0.0187, 0.7889], ["Hf", 0.516, 0.5498, 0.8103], ["Hf", 0.3084, 0.8164, 0.6948], ["O", 0.8447, 0.1627, 0.9629], ["Hf", 0.8993, 0.5904, 0.8343], ["O", 0.2606, 0.162, 0.7195], ["O", 0.5023, 0.8228, 0.7138], ["Hf", 0.2362, 0.2025, 0.8148], ["Hf", 0.345, 0.3533, 0.9307], ["O", 0.6865, 0.6857, 0.717], ["O", 0.3364, 0.1757, 0.6618], ["O", 0.8265, 0.5455, 0.73], ["O", 0.5558, 0.3926, 0.7183], ["O", 0.6445, 0.1946, 0.705], ["O", 0.1604, 0.8506, 0.9628], ["O", 0.3193, 0.6581, 0.9616], ["O", 0.0095, 0.0171, 0.9617], ["O", 0.4926, 0.3285, 0.9078], ["O", 0.6482, 0.3197, 0.9623], ["O", 0.6032, 0.2384, 0.8503], ["O", 0.1605, 0.325, 0.6639], ["O", 0.9128, 0.3316, 0.7257], ["O", 0.8791, 0.799, 0.8437], ["O", 0.1593, 0.6603, 0.7197], ["Si", 0.9419, 0.2697, 0.8254], ["O", 0.4996, 0.5111, 0.6618], ["Hf", 0.1125, 0.1903, 0.6979], ["O", 0.1834, 0.8353, 0.6637], ["O", 0.8139, 0.6663, 0.9642], ["Hf", 0.8221, 0.3037, 0.8795], ["O", 0.4912, 0.9407, 0.7943], ["O", 0.3373, 0.1783, 0.9611], ["O", 0.1184, 0.7243, 0.836], ["Hf", 0.0357, 0.6598, 0.7533], ["Hf", 0.2402, 0.4743, 0.7577], ["O", 0.6753, 0.8425, 0.6661], ["O", 0.6788, 0.0442, 0.7418], ["O", 0.8349, 0.1631, 0.8517], ["Hf", 0.4604, 0.2013, 0.6974], ["O", 0.6648, 0.8059, 0.9631], ["O", 0.4025, 0.6761, 0.7729], ["O", 0.82, 0.1674, 0.6642], ["O", 0.6863, 0.5128, 0.8241], ["O", 0.8716, 0.238, 0.7919], ["Hf", 0.6733, 0.0239, 0.6951], ["O", 0.3432, 0.5046, 0.7192], ["Si", 0.6752, 0.6685, 0.9498], ["O", 0.947, 0.4228, 0.8365], ["O", 0.5969, 0.8472, 0.8796], ["O", 0.3231, 0.3911, 0.7868], ["O", 0.8761, 0.997, 0.9038]]}, "structure_after_r2scan": {"lattice_angstrom": [[9.228, 5.328, 0.0], [-9.228, 5.328, 0.0], [0.0, 0.0, 43.756]], "sites_fractional": [["Si", 0.9951, 0.4964, 0.6275], ["Si", 0.1679, 0.831, 0.627], ["Si", 0.0035, 0.9977, 0.6262], ["Si", 0.1646, 0.3316, 0.6263], ["Si", 0.3338, 0.6643, 0.6261], ["Si", 0.3313, 0.1673, 0.6253], ["Si", 0.4998, 0.4984, 0.6248], ["Si", 0.6684, 0.8329, 0.6273], ["Si", 0.4987, 0.9979, 0.6267], ["Si", 0.6625, 0.3329, 0.6261], ["Si", 0.8348, 0.6677, 0.6268], ["Si", 0.8315, 0.1678, 0.6273], ["C", 0.1655, 0.6632, 0.613], ["C", 0.3333, 0.9995, 0.6125], ["C", 0.1649, 0.1656, 0.6116], ["C", 0.3316, 0.4981, 0.6119], ["C", 0.5012, 0.8325, 0.6125], ["C", 0.4979, 0.3319, 0.6111], ["C", 0.6681, 0.6676, 0.6122], ["C", 0.835, 0.0003, 0.6136], ["C", 0.6647, 0.1653, 0.6124], ["C", 0.8313, 0.4997, 0.6124], ["C", 0.002, 0.8321, 0.6121], ["C", 0.9982, 0.3322, 0.6126], ["Si", 0.1661, 0.6656, 0.5693], ["Si", 0.3335, 0.9999, 0.569], ["Si", 0.1661, 0.1663, 0.5686], ["Si", 0.3325, 0.4996, 0.5687], ["Si", 0.5005, 0.8333, 0.569], ["Si", 0.4997, 0.3329, 0.5684], ["Si", 0.6672, 0.6672, 0.5689], ["Si", 0.8336, 0.0001, 0.5694], ["Si", 0.6661, 0.1663, 0.5691], ["Si", 0.8329, 0.5001, 0.5691], ["Si", 0.0005, 0.833, 0.5689], ["Si", 0.9994, 0.3331, 0.5692], ["C", 0.1667, 0.5, 0.5545], ["C", 0.3333, 0.8333, 0.5545], ["C", 0.1667, 1.0, 0.5545], ["C", 0.3333, 0.3333, 0.5545], ["C", 0.5, 0.6667, 0.5545], ["C", 0.5, 0.1667, 0.5545], ["C", 0.6667, 0.5, 0.5545], ["C", 0.8333, 0.8333, 0.5545], ["C", 0.6667, 1.0, 0.5545], ["C", 0.8333, 0.3333, 0.5545], ["C", 0.0, 0.6667, 0.5545], ["C", 0.0, 0.1667, 0.5545], ["Si", 0.1667, 0.5, 0.5112], ["Si", 0.3333, 0.8333, 0.5112], ["Si", 0.1667, 1.0, 0.5112], ["Si", 0.3333, 0.3333, 0.5112], ["Si", 0.5, 0.6667, 0.5112], ["Si", 0.5, 0.1667, 0.5112], ["Si", 0.6667, 0.5, 0.5112], ["Si", 0.8333, 0.8333, 0.5112], ["Si", 0.6667, 1.0, 0.5112], ["Si", 0.8333, 0.3333, 0.5112], ["Si", 0.0, 0.6667, 0.5112], ["Si", 0.0, 0.1667, 0.5112], ["C", 0.1667, 0.6667, 0.4968], ["C", 0.3333, 0.0, 0.4968], ["C", 0.1667, 0.1667, 0.4968], ["C", 0.3333, 0.5, 0.4968], ["C", 0.5, 0.8333, 0.4968], ["C", 0.5, 0.3333, 0.4968], ["C", 0.6667, 0.6667, 0.4968], ["C", 0.8333, 0.0, 0.4968], ["C", 0.6667, 0.1667, 0.4968], ["C", 0.8333, 0.5, 0.4968], ["C", 0.0, 0.8333, 0.4968], ["C", 0.0, 0.3333, 0.4968], ["Si", 0.1667, 0.6667, 0.4537], ["Si", 0.3333, 0.0, 0.4537], ["Si", 0.1667, 0.1667, 0.4537], ["Si", 0.3333, 0.5, 0.4537], ["Si", 0.5, 0.8333, 0.4537], ["Si", 0.5, 0.3333, 0.4537], ["Si", 0.6667, 0.6667, 0.4537], ["Si", 0.8333, 0.0, 0.4537], ["Si", 0.6667, 0.1667, 0.4537], ["Si", 0.8333, 0.5, 0.4537], ["Si", 0.0, 0.8333, 0.4537], ["Si", 0.0, 0.3333, 0.4537], ["C", 1.0, 0.5, 0.4394], ["C", 0.1667, 0.8333, 0.4394], ["C", 0.0, 0.0, 0.4394], ["C", 0.1667, 0.3333, 0.4394], ["C", 0.3333, 0.6667, 0.4394], ["C", 0.3333, 0.1667, 0.4394], ["C", 0.5, 0.5, 0.4394], ["C", 0.6667, 0.8333, 0.4394], ["C", 0.5, 1.0, 0.4394], ["C", 0.6667, 0.3333, 0.4394], ["C", 0.8333, 0.6667, 0.4394], ["C", 0.8333, 0.1667, 0.4394], ["Si", 1.0, 0.5, 0.3961], ["Si", 0.1667, 0.8333, 0.3961], ["Si", 0.0, 0.0, 0.3961], ["Si", 0.1667, 0.3333, 0.3961], ["Si", 0.3333, 0.6667, 0.3961], ["Si", 0.3333, 0.1667, 0.3961], ["Si", 0.5, 0.5, 0.3961], ["Si", 0.6667, 0.8333, 0.3961], ["Si", 0.5, 1.0, 0.3961], ["Si", 0.6667, 0.3333, 0.3961], ["Si", 0.8333, 0.6667, 0.3961], ["Si", 0.8333, 0.1667, 0.3961], ["C", 0.1667, 0.6667, 0.3817], ["C", 0.3333, 0.0, 0.3817], ["C", 0.1667, 0.1667, 0.3817], ["C", 0.3333, 0.5, 0.3817], ["C", 0.5, 0.8333, 0.3817], ["C", 0.5, 0.3333, 0.3817], ["C", 0.6667, 0.6667, 0.3817], ["C", 0.8333, 0.0, 0.3817], ["C", 0.6667, 0.1667, 0.3817], ["C", 0.8333, 0.5, 0.3817], ["C", 0.0, 0.8333, 0.3817], ["C", 0.0, 0.3333, 0.3817], ["H", 0.1667, 0.6667, 0.3573], ["H", 0.3333, 0.0, 0.3573], ["H", 0.1667, 0.1667, 0.3573], ["H", 0.3333, 0.5, 0.3573], ["H", 0.5, 0.8333, 0.3573], ["H", 0.5, 0.3333, 0.3573], ["H", 0.6667, 0.6667, 0.3573], ["H", 0.8333, 0.0, 0.3573], ["H", 0.6667, 0.1667, 0.3573], ["H", 0.8333, 0.5, 0.3573], ["H", 0.0, 0.8333, 0.3573], ["H", 0.0, 0.3333, 0.3573], ["Si", 0.002, 0.5025, 0.9986], ["Si", 0.1662, 0.8354, 0.9998], ["Si", 0.9997, 0.001, 0.9999], ["Si", 0.1669, 0.3363, 0.9994], ["Si", 0.3316, 0.6676, 0.9987], ["Si", 0.3346, 0.1681, 0.9997], ["Si", 0.5028, 0.5022, 0.0014], ["Si", 0.6663, 0.8313, 0.0004], ["Si", 0.5003, 0.0006, 0.9998], ["Si", 0.6656, 0.3309, 0.9988], ["Si", 0.833, 0.6662, 0.0012], ["Si", 0.8336, 0.1665, 0.0001], ["C", 0.167, 0.6689, 0.0139], ["C", 0.3336, 0.0018, 0.0142], ["C", 0.1675, 0.169, 0.0135], ["C", 0.3344, 0.5013, 0.0134], ["C", 0.4997, 0.8328, 0.0133], ["C", 0.5002, 0.3343, 0.014], ["C", 0.6667, 0.6664, 0.0157], ["C", 0.8327, 0.9988, 0.0141], ["C", 0.6675, 0.1667, 0.0143], ["C", 0.8335, 0.4989, 0.0132], ["C", 0.9992, 0.8343, 0.0143], ["C", 0.0012, 0.3353, 0.0138], ["Si", 0.1667, 0.6671, 0.0571], ["Si", 0.3333, 0.0004, 0.0573], ["Si", 0.1668, 0.1672, 0.0572], ["Si", 0.3332, 0.5, 0.0572], ["Si", 0.4997, 0.8332, 0.057], ["Si", 0.4999, 0.3333, 0.0574], ["Si", 0.6665, 0.6665, 0.0582], ["Si", 0.833, 0.9994, 0.0574], ["Si", 0.6669, 0.1667, 0.0572], ["Si", 0.8335, 0.4993, 0.057], ["Si", 0.9998, 0.8335, 0.0574], ["Si", 0.0003, 0.3339, 0.0571], ["C", 0.1667, 0.5, 0.0718], ["C", 0.3333, 0.8333, 0.0718], ["C", 0.1667, 1.0, 0.0718], ["C", 0.3333, 0.3333, 0.0718], ["C", 0.5, 0.6667, 0.0718], ["C", 0.5, 0.1667, 0.0718], ["C", 0.6667, 0.5, 0.0718], ["C", 0.8333, 0.8333, 0.0718], ["C", 0.6667, 1.0, 0.0718], ["C", 0.8333, 0.3333, 0.0718], ["C", 0.0, 0.6667, 0.0718], ["C", 0.0, 0.1667, 0.0718], ["Si", 0.1667, 0.5, 0.1151], ["Si", 0.3333, 0.8333, 0.1151], ["Si", 0.1667, 1.0, 0.1151], ["Si", 0.3333, 0.3333, 0.1151], ["Si", 0.5, 0.6667, 0.1151], ["Si", 0.5, 0.1667, 0.1151], ["Si", 0.6667, 0.5, 0.1151], ["Si", 0.8333, 0.8333, 0.1151], ["Si", 0.6667, 1.0, 0.1151], ["Si", 0.8333, 0.3333, 0.1151], ["Si", 0.0, 0.6667, 0.1151], ["Si", 0.0, 0.1667, 0.1151], ["C", 0.1667, 0.6667, 0.1295], ["C", 0.3333, 0.0, 0.1295], ["C", 0.1667, 0.1667, 0.1295], ["C", 0.3333, 0.5, 0.1295], ["C", 0.5, 0.8333, 0.1295], ["C", 0.5, 0.3333, 0.1295], ["C", 0.6667, 0.6667, 0.1295], ["C", 0.8333, 0.0, 0.1295], ["C", 0.6667, 0.1667, 0.1295], ["C", 0.8333, 0.5, 0.1295], ["C", 0.0, 0.8333, 0.1295], ["C", 0.0, 0.3333, 0.1295], ["Si", 0.1667, 0.6667, 0.1726], ["Si", 0.3333, 0.0, 0.1726], ["Si", 0.1667, 0.1667, 0.1726], ["Si", 0.3333, 0.5, 0.1726], ["Si", 0.5, 0.8333, 0.1726], ["Si", 0.5, 0.3333, 0.1726], ["Si", 0.6667, 0.6667, 0.1726], ["Si", 0.8333, 0.0, 0.1726], ["Si", 0.6667, 0.1667, 0.1726], ["Si", 0.8333, 0.5, 0.1726], ["Si", 0.0, 0.8333, 0.1726], ["Si", 0.0, 0.3333, 0.1726], ["C", 1.0, 0.5, 0.1869], ["C", 0.1667, 0.8333, 0.1869], ["C", 0.0, 0.0, 0.1869], ["C", 0.1667, 0.3333, 0.1869], ["C", 0.3333, 0.6667, 0.1869], ["C", 0.3333, 0.1667, 0.1869], ["C", 0.5, 0.5, 0.1869], ["C", 0.6667, 0.8333, 0.1869], ["C", 0.5, 1.0, 0.1869], ["C", 0.6667, 0.3333, 0.1869], ["C", 0.8333, 0.6667, 0.1869], ["C", 0.8333, 0.1667, 0.1869], ["Si", 1.0, 0.5, 0.2302], ["Si", 0.1667, 0.8333, 0.2302], ["Si", 0.0, 0.0, 0.2302], ["Si", 0.1667, 0.3333, 0.2302], ["Si", 0.3333, 0.6667, 0.2302], ["Si", 0.3333, 0.1667, 0.2302], ["Si", 0.5, 0.5, 0.2302], ["Si", 0.6667, 0.8333, 0.2302], ["Si", 0.5, 1.0, 0.2302], ["Si", 0.6667, 0.3333, 0.2302], ["Si", 0.8333, 0.6667, 0.2302], ["Si", 0.8333, 0.1667, 0.2302], ["C", 0.1667, 0.6667, 0.2446], ["C", 0.3333, 0.0, 0.2446], ["C", 0.1667, 0.1667, 0.2446], ["C", 0.3333, 0.5, 0.2446], ["C", 0.5, 0.8333, 0.2446], ["C", 0.5, 0.3333, 0.2446], ["C", 0.6667, 0.6667, 0.2446], ["C", 0.8333, 0.0, 0.2446], ["C", 0.6667, 0.1667, 0.2446], ["C", 0.8333, 0.5, 0.2446], ["C", 0.0, 0.8333, 0.2446], ["C", 0.0, 0.3333, 0.2446], ["H", 0.1667, 0.6667, 0.269], ["H", 0.3333, 0.0, 0.269], ["H", 0.1667, 0.1667, 0.269], ["H", 0.3333, 0.5, 0.269], ["H", 0.5, 0.8333, 0.269], ["H", 0.5, 0.3333, 0.269], ["H", 0.6667, 0.6667, 0.269], ["H", 0.8333, 0.0, 0.269], ["H", 0.6667, 0.1667, 0.269], ["H", 0.8333, 0.5, 0.269], ["H", 0.0, 0.8333, 0.269], ["H", 0.0, 0.3333, 0.269], ["Hf", 0.2136, 0.8548, 0.8736], ["O", 0.8461, 0.6865, 0.6643], ["O", 0.0474, 0.842, 0.8972], ["O", 0.0172, 0.9926, 0.6645], ["O", 0.3793, 0.8657, 0.8447], ["Hf", 0.8228, 0.3745, 0.6961], ["O", 0.2727, 0.037, 0.8432], ["O", 0.0162, 0.5089, 0.9614], ["O", 0.1027, 0.2322, 0.8362], ["Hf", 0.4909, 0.6312, 0.692], ["O", 0.9952, 0.3389, 0.9073], ["O", 0.2076, 0.817, 0.7727], ["O", 0.641, 0.7505, 0.8026], ["O", 0.3441, 0.5974, 0.8297], ["Hf", 0.899, 0.1406, 0.7504], ["O", 0.6701, 0.1629, 0.907], ["O", 0.1083, 0.2551, 0.7359], ["O", 0.5437, 0.5774, 0.8601], ["O", 0.0262, 0.832, 0.7288], ["O", 0.3273, 0.0047, 0.9088], ["O", 0.1059, 0.5418, 0.7806], ["O", 0.6072, 0.5256, 0.769], ["O", 0.6503, 0.3302, 0.6633], ["Hf", 0.8849, 0.8259, 0.6974], ["O", 0.375, 0.1221, 0.7869], ["O", 0.3256, 0.4998, 0.9081], ["O", 0.429, 0.3308, 0.8331], ["O", 0.9745, 0.4831, 0.6645], ["Si", 0.6599, 0.5192, 0.7355], ["Hf", 0.2864, 0.7259, 0.8056], ["Hf", 0.5865, 0.8465, 0.7667], ["Hf", 0.9777, 0.1639, 0.9321], ["O", 0.4969, 0.0053, 0.9629], ["Hf", 0.8662, 0.8242, 0.7989], ["O", 0.2346, 0.6848, 0.8951], ["Hf", 0.1445, 0.9729, 0.9316], ["O", 0.5207, 0.517, 0.9617], ["O", 0.6904, 0.6709, 0.9126], ["Hf", 0.2271, 0.0002, 0.7548], ["O", 0.3598, 0.98, 0.7199], ["Hf", 0.1673, 0.5396, 0.9309], ["O", 0.4939, 0.9873, 0.6652], ["Hf", 0.46, 0.0657, 0.8236], ["O", 0.1719, 0.1747, 0.9153], ["O", 0.9199, 0.6691, 0.7891], ["Hf", 0.762, 0.8311, 0.8807], ["O", 0.3481, 0.6705, 0.6643], ["Hf", 0.5206, 0.1529, 0.9333], ["O", 0.8135, 0.923, 0.766], ["Hf", 0.5953, 0.4126, 0.8643], ["Hf", 0.4046, 0.6566, 0.8731], ["O", 0.815, 0.4728, 0.8725], ["O", 0.8963, 0.0261, 0.7086], ["O", 0.1725, 0.344, 0.9604], ["O", 0.085, 0.0087, 0.7873], ["Hf", 0.5044, 0.5326, 0.8093], ["Hf", 0.3023, 0.8012, 0.6947], ["O", 0.8449, 0.1623, 0.9633], ["Hf", 0.9057, 0.5474, 0.8295], ["O", 0.2662, 0.1482, 0.7202], ["O", 0.5018, 0.8128, 0.7143], ["Hf", 0.2355, 0.1815, 0.8156], ["Hf", 0.3488, 0.3476, 0.9302], ["O", 0.6825, 0.6704, 0.7171], ["O", 0.3235, 0.1719, 0.6629], ["O", 0.8207, 0.5285, 0.7292], ["O", 0.549, 0.3758, 0.7174], ["O", 0.6425, 0.182, 0.7066], ["O", 0.1593, 0.8469, 0.9628], ["O", 0.3181, 0.6542, 0.9616], ["O", 0.0097, 0.013, 0.9621], ["O", 0.4946, 0.3242, 0.9062], ["O", 0.6465, 0.315, 0.9621], ["O", 0.6118, 0.2278, 0.8477], ["O", 0.1594, 0.3208, 0.6637], ["O", 0.9098, 0.3206, 0.729], ["O", 0.8769, 0.851, 0.8425], ["O", 0.1628, 0.6415, 0.7205], ["Si", 0.9567, 0.2351, 0.8283], ["O", 0.4992, 0.5028, 0.6617], ["Hf", 0.127, 0.176, 0.6944], ["O", 0.1799, 0.8268, 0.6642], ["O", 0.8129, 0.6645, 0.9638], ["Hf", 0.8174, 0.279, 0.8784], ["O", 0.4912, 0.9253, 0.7934], ["O", 0.3385, 0.1756, 0.961], ["O", 0.1058, 0.7049, 0.8372], ["Hf", 0.0305, 0.6444, 0.7523], ["Hf", 0.2263, 0.4584, 0.7562], ["O", 0.6711, 0.8356, 0.666], ["O", 0.6848, 0.0344, 0.7417], ["O", 0.8287, 0.1307, 0.8516], ["Hf", 0.4594, 0.1854, 0.6969], ["O", 0.6653, 0.8043, 0.963], ["O", 0.3899, 0.6594, 0.772], ["O", 0.8176, 0.1683, 0.665], ["O", 0.7049, 0.529, 0.8254], ["O", 0.9239, 0.2064, 0.7925], ["Hf", 0.6704, 0.0136, 0.6953], ["O", 0.3494, 0.4991, 0.7201], ["Si", 0.676, 0.6683, 0.9487], ["O", 0.9536, 0.3874, 0.8353], ["O", 0.5826, 0.8352, 0.8789], ["O", 0.3016, 0.373, 0.7871], ["O", 0.8711, 0.9985, 0.906]]}, "definitions": "The barrier for holes is the channel's valence edge less the insulator's, and that for electrons is the insulator's conduction edge less the channel's. By our own rule, the glass's valence edge passes over one filled level for every 20 anions, which in oxides usually puts it 0.2 to 0.7 eV under the highest, and with nitrogen can put it further. Its conduction edge passes over up to as many empty levels that are spread over fewer than ten atoms.", "run_times": ["r²SCAN and HSE06 on the channel's crystal (8 atoms): 8 s on 16 vCPUs (Intel Xeon).", "melt, quench and vibrations of the glass with PET-MAD, 6 runs (99 atoms): 1,576 to 2,757 s each on 4 vCPUs (AMD EPYC).", "r²SCAN relaxation of the glass in the DFT code, 6 runs (99 atoms): 158 to 299 s each on 16 vCPUs (AMD EPYC, Intel Xeon).", "levels of the glass in the DFT code, once with HSE06 and twice with dielectric-dependent PBE0, 6 runs (99 atoms): 419 to 753 s each on 16 vCPUs (AMD EPYC, Intel Xeon).", "melt and quench of the insulator on the channel with PET-MAD, 10 runs (273 atoms): 605 to 1,688 s each on 16 vCPUs (AMD EPYC, Intel Xeon).", "r²SCAN relaxation of the stack in the DFT code, 10 runs (369 atoms): 255 to 599 s each on 16 vCPUs (Intel Xeon)."]}